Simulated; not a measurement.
{"material": "P6₃/mmc Ta₂GaC(0001) on I4/mcm W₅Si₃(101)", "family": "joints between two conductors", "design": {"substrate": "W5Si3", "film": "Ta2GaC", "fit": 1}, "method": "One abrupt interface between two stoichiometric slabs in vacuum, at 0 K, with the film strained to the substrate. Indices are on the axes of each space group's standard setting. Each crystal was relaxed beforehand in r²SCAN+rVV10 in VASP. The learned potential PET-MAD ranked its faces and endings, and with D3 chose the arrangement, and but for magnetic metals and some other magnets set the film's thinning and inner displacements and each slab's far face, which DFT holds as they are. r²SCAN+rVV10 in our DFT code (PAW, 480 eV, dipole correction) relaxed up to 6 Å on each side of the interface, and the same atoms of each slab alone, for up to three pairs of endings. The values are those of the pair with the highest work of separation less the cost of its two cuts, which is the potential's less what the bare slabs gain in DFT.", "check_against_measurements": {"summary": "The works were compared with published values for 30 pairs. The 6 pairs of solid elements, whose values rest on estimated surface energies, were 0.27 J/m² off (root mean square), but the 24 of a metal on a carbide, nitride or boride, mostly measured as liquid drops and then raised by 28% (the median by which the solid metals' calculated surface energies exceed their liquids' measured surface tensions), were 1.3 J/m² too high on average, and their differences hardly beat predicting none (1.15 against 1.26 J/m²). The work functions of 41 faces, nearly all of elements, were 0.31 eV off, and 0.11 eV too low on average. Works between other compounds, and the distance, are unchecked. About a fifth of the library was added after this comparison: most of its magnets, ordered alloys and semimetals, every crystal of over 24 atoms, and those with Pr, Nd or a noble gas.", "properties": {"work of separation": {"bar": "missed, with an error in a change of 1.18 J/m², against a bar of 0.45 and 1.44 for predicting no change", "least_change_taken_as_resolved": "1.45 J/m²"}, "contact potential": {"bar": "missed, with an error in a change of 0.41 eV, against a bar of 0.30 and 0.82 for predicting no change", "least_change_taken_as_resolved": "0.45 eV"}}}, "warnings": ["Nothing tests how far the two crystals would react in time, or whether this interface could be grown. Other faces, endings or oxygen contents can give very different values."], "substrate": {"formula": "W5Si3", "space_group": "I4/mcm", "lattice_lengths_A": [9.595, 9.595, 4.925], "face": "(101)", "cells_in_the_ending": 1, "outer_planes_before_relaxing": "W, WSi at 0.5 Å, W₂Si at 0.8 Å, Si at 1.1 Å", "on_the_relaxed_bare_face": "each element's outermost atom lies at a depth of 0.0 Å for W and 0.1 Å for Si", "bare_work_function_eV": 4.77}, "film": {"formula": "Ta2GaC", "space_group": "P6_3/mmc", "lattice_lengths_A": [3.097, 3.097, 13.534], "face": "(0001)", "cells_in_the_ending": 1, "outer_planes_before_relaxing": "Ta, C at 1.2 Å, Ta at 2.5 Å", "on_the_relaxed_bare_face": "each element's outermost atom lies at a depth of 0.0 Å for Ta, 1.1 Å for C and 4.5 Å for Ga", "note": "The lattice lengths are the unstrained crystal's, and the bare levels the strained film's.", "bare_work_function_eV": 5.02}, "fit": "12 cells of Ta₂GaC(0001) on 2 of W₅Si₃(101), with [1-210] along [010], in 103.5 Å² and 192 atoms; the film is strained by +3.3% and +0.5% in the plane and −1.9% along its normal", "values": {"work_of_separation_J_per_m2": 4.86, "shortest_distance_across_A": 2.53, "contact_potential_eV": 0.26}, "standard_errors": {}, "definitions": {"work_of_separation_J_per_m2": "The energy to part the interface into two relaxed slabs, with the film still strained.", "shortest_distance_across_A": "The shortest distance between an atom of the substrate and one of the film.", "contact_potential_eV": "The film's work function less the substrate's, on the bare faces that join."}, "search": ["the learned potential PET-MAD, with D3's dispersion, relaxed 96 placings of 6 pairs of endings, and has a work of separation of 5.23 J/m² for this one", "W₅Si₃ ends, before relaxing and in one cell of its face, in W, WSi at 0.5 Å, W₂Si at 0.8 Å, Si at 1.1 Å", "Ta₂GaC ends, before relaxing and in one cell of its face, in Ta, C at 1.2 Å, Ta at 2.5 Å"], "other_endings": ["in the same DFT with W₅Si₃ ending in WSi, W₂Si at 0.4 Å, Si at 0.7 Å, W at 1.1 Å, which ranks 0.15 J/m² behind: contact potential +0.38 eV and work of separation 4.97 J/m², with a bare work function of 4.65 eV for W₅Si₃ and Ta–Si nearest across (its joined cell's furthest atom, of Si, moved 0.35 Å)", "in the same DFT with W₅Si₃ ending in W, W at 0.7 Å, WSi at 1.2 Å, W₂Si at 1.5 Å, which ranks 0.34 J/m² behind: contact potential +0.60 eV and work of separation 4.75 J/m², with a bare work function of 4.43 eV for W₅Si₃ and Ta–W nearest across (its joined cell's furthest atom, of Si, moved 0.70 Å)"], "bonding": "shortest distance across 2.53 Å (Ta–W, the film's atom first); contacts within 1.17 times their covalent radii and 0.7 Å of both atoms' shortest: Ta–W 20.3 per nm² at 2.53–3.39 Å, Ta–Si 12.6 per nm² at 2.54–2.97 Å", "structure": {"cell_A": [[-6.378, 7.169, 0.0], [-8.058, -7.169, 0.0], [0.0, 0.0, 38.4]], "symbols": "W Si W W Si W Si W W Si W W Si W Si W W Si W W Si W Si W W Si W W Si W Si W W Si W W Si W Si W W Si W W Si W Si W W Si W W Si W Si W W Si W W Si W Si W W Si W W Si W Si W W Si W W Si W Si W W Si W W Si W Si W W Si W W Si W Si W Ga Ta C Ta Ga Ta C Ta Ga Ta C Ta Ga Ta C Ta Ga Ta C Ta Ga Ta C Ta Ga Ta C Ta Ga Ta C Ta Ga Ta C Ta Ga Ta C Ta Ga Ta C Ta Ga Ta C Ta Ga Ta C Ta Ga Ta C Ta Ga Ta C Ta Ga Ta C Ta Ga Ta C Ta Ga Ta C Ta Ga Ta C Ta Ga Ta C Ta Ga Ta C Ta Ga Ta C Ta Ga Ta C Ta Ga Ta C Ta", "substrate_atoms": 96, "positions_from_the_learned_potential_A": [[-8.42, -3.94, 6.71], [-4.19, 0.55, 6.91], [-9.33, -0.98, 7.21], [-6.72, 0.77, 7.05], [-10.8, -3.06, 6.88], [-4.99, 2.97, 7.48], [-6.13, 5.26, 7.23], [-2.16, 1.73, 7.9], [-12.03, -1.41, 8.48], [-7.93, -4.87, 9.08], [-9.18, -2.71, 9.17], [-7.46, -0.24, 9.23], [-3.42, 3.39, 9.34], [-4.81, 1.17, 9.48], [-10.05, -0.35, 9.68], [-5.76, 4.17, 10.09], [-1.95, 1.8, 10.72], [-12.95, -0.84, 11.09], [-10.96, -2.35, 11.37], [-8.29, -0.97, 11.48], [-4.27, 2.63, 11.51], [-6.61, 1.52, 11.6], [-8.73, -3.5, 11.85], [-3.75, 0.21, 12.25], [-5.64, 4.27, 12.92], [-1.51, 0.81, 13.32], [-2.79, 2.99, 13.53], [-9.14, -1.71, 13.66], [-5.11, 1.86, 13.67], [-13.7, -0.32, 13.8], [-11.72, -1.83, 14.05], [-8.27, -4.49, 14.42], [-3.61, 0.32, 15.12], [-6.63, 4.82, 15.54], [-4.61, 3.34, 15.7], [-10.0, -2.44, 15.84], [-5.95, 1.1, 15.83], [-1.03, 0.05, 15.96], [-2.33, 2.25, 16.02], [-12.72, -1.26, 16.61], [-8.16, -4.41, 17.18], [-10.51, -0.75, 17.63], [-4.57, 1.55, 17.88], [-10.78, -3.24, 18.09], [-6.62, 0.28, 18.32], [-8.21, -1.76, 18.12], [-5.27, 3.95, 18.32], [-2.05, 1.27, 18.29], [-7.58, 3.23, 6.71], [-11.41, 0.55, 6.91], [-2.11, -0.98, 7.21], [-7.56, -6.4, 7.05], [-3.58, -3.06, 6.88], [-5.83, -4.2, 7.48], [-6.97, -1.91, 7.23], [-9.38, 1.73, 7.9], [-4.81, -1.41, 8.48], [-7.09, 2.3, 9.08], [-8.34, 4.46, 9.17], [-6.62, 6.93, 9.23], [-4.26, -3.78, 9.34], [-12.03, 1.17, 9.48], [-2.83, -0.35, 9.68], [-6.6, -3.0, 10.09], [-9.17, 1.8, 10.72], [-5.73, -0.84, 11.09], [-3.74, -2.35, 11.37], [-7.45, 6.2, 11.48], [-5.11, -4.54, 11.51], [-7.45, -5.65, 11.6], [-7.89, 3.67, 11.85], [-10.97, 0.21, 12.25], [-6.48, -2.9, 12.92], [-8.73, 0.81, 13.32], [-10.01, 2.98, 13.56], [-1.94, -1.72, 13.7], [-12.34, 1.85, 13.67], [-6.47, -0.33, 13.77], [-4.5, -1.84, 14.09], [-7.44, 2.68, 14.42], [-10.84, 0.32, 15.1], [-7.41, -2.35, 15.52], [-5.41, -3.88, 15.69], [-2.79, -2.41, 15.98], [-13.15, 1.11, 15.9], [-8.25, 0.02, 15.93], [-9.53, 2.23, 16.1], [-5.42, -1.25, 16.58], [-7.25, 2.74, 17.2], [-3.4, -0.87, 18.1], [-11.75, 1.42, 18.05], [-10.0, 3.69, 18.22], [-7.7, -6.84, 18.38], [-7.41, 5.33, 18.15], [-6.16, -3.26, 18.09], [-9.0, 1.05, 18.35], [-9.03, -1.7, 31.69], [-7.68, -0.49, 29.59], [-9.41, 0.11, 28.38], [-9.02, -1.68, 27.16], [-7.65, -0.47, 25.04], [-9.04, -1.69, 22.9], [-9.45, 0.12, 21.76], [-7.73, -0.46, 20.56], [-5.0, 1.89, 31.69], [-3.65, 3.09, 29.59], [-5.38, 3.69, 28.38], [-4.99, 1.9, 27.16], [-3.62, 3.12, 25.04], [-4.99, 1.94, 22.87], [-5.42, 3.68, 21.64], [-3.67, 3.03, 20.42], [-5.95, -1.1, 31.69], [-4.6, 0.1, 29.59], [-6.34, 0.71, 28.38], [-5.94, -1.08, 27.16], [-4.58, 0.13, 25.04], [-5.96, -1.05, 22.9], [-6.33, 0.76, 21.68], [-4.61, 0.17, 20.44], [-6.91, -4.09, 31.69], [-5.56, -2.88, 29.59], [-7.29, -2.28, 28.38], [-6.9, -4.07, 27.16], [-5.53, -2.86, 25.04], [-6.95, -4.05, 22.94], [-7.32, -2.3, 21.7], [-5.56, -2.88, 20.56], [-9.98, -4.68, 31.69], [-8.63, -3.48, 29.59], [-10.37, -2.88, 28.38], [-9.97, -4.67, 27.16], [-8.6, -3.45, 25.04], [-9.99, -4.65, 22.9], [-10.35, -2.88, 21.63], [-8.67, -3.48, 20.36], [-2.88, -0.5, 31.69], [-1.53, 0.7, 29.59], [-3.26, 1.3, 28.38], [-2.87, -0.49, 27.16], [-1.5, 0.73, 25.04], [-2.88, -0.51, 22.95], [-3.25, 1.27, 21.72], [-1.43, 0.6, 20.67], [-10.21, 3.68, 31.69], [-8.86, 4.88, 29.59], [-4.21, -1.68, 28.38], [-10.2, 3.7, 27.16], [-8.83, 4.91, 25.04], [-10.19, 3.71, 22.94], [-4.25, -1.65, 21.72], [-8.91, 4.9, 20.51], [-11.16, 0.69, 31.69], [-9.81, 1.9, 29.59], [-11.54, 2.5, 28.38], [-11.15, 0.71, 27.16], [-9.78, 1.92, 25.04], [-11.16, 0.7, 22.93], [-5.23, -4.63, 21.78], [-9.87, 1.97, 20.6], [-14.23, 0.1, 31.69], [-12.89, 1.3, 29.59], [-8.24, -5.27, 28.38], [-14.23, 0.11, 27.16], [-12.86, 1.33, 25.04], [-14.18, 0.09, 22.96], [-8.24, -5.25, 21.74], [-12.89, 1.29, 20.55], [-7.13, 4.28, 31.69], [-5.78, 5.48, 29.59], [-7.51, 6.08, 28.38], [-7.12, 4.29, 27.16], [-5.75, 5.51, 25.04], [-7.08, 4.24, 22.91], [-7.48, 6.0, 21.81], [-5.81, 5.49, 20.49], [-8.08, 1.29, 31.69], [-6.73, 2.49, 29.59], [-8.46, 3.09, 28.38], [-8.07, 1.31, 27.16], [-6.7, 2.52, 25.04], [-8.04, 1.33, 22.89], [-8.43, 3.12, 21.68], [-6.76, 2.47, 20.24], [-12.11, -2.29, 31.69], [-10.76, -1.09, 29.59], [-12.49, -0.49, 28.38], [-12.1, -2.28, 27.16], [-10.73, -1.06, 25.04], [-12.08, -2.28, 22.83], [-12.45, -0.5, 21.65], [-10.66, -1.06, 20.33]], "relaxed_positions_A": [[-8.42, -3.94, 6.71], [-4.19, 0.55, 6.91], [-9.33, -0.98, 7.21], [-6.72, 0.77, 7.05], [-10.8, -3.06, 6.88], [-4.99, 2.97, 7.48], [-6.13, 5.26, 7.23], [-2.16, 1.73, 7.9], [-12.03, -1.41, 8.48], [-7.93, -4.87, 9.08], [-9.18, -2.71, 9.17], [-7.46, -0.24, 9.23], [-3.42, 3.39, 9.34], [-4.81, 1.17, 9.48], [-10.05, -0.35, 9.68], [-5.76, 4.17, 10.09], [-1.95, 1.8, 10.72], [-12.95, -0.84, 11.09], [-10.96, -2.35, 11.37], [-8.29, -0.97, 11.48], [-4.27, 2.63, 11.51], [-6.61, 1.52, 11.6], [-8.73, -3.5, 11.85], [-3.75, 0.21, 12.25], [-5.64, 4.27, 12.92], [-1.51, 0.81, 13.32], [-2.78, 2.99, 13.56], [-9.14, -1.71, 13.69], [-5.1, 1.86, 13.69], [-13.68, -0.32, 13.75], [-11.71, -1.83, 14.06], [-8.26, -4.49, 14.41], [-3.59, 0.31, 15.13], [-6.64, 4.81, 15.59], [-4.61, 3.34, 15.72], [-10.01, -2.45, 15.9], [-5.93, 1.1, 15.88], [-0.98, 0.05, 15.92], [-2.32, 2.25, 16.06], [-12.69, -1.25, 16.55], [-8.15, -4.42, 17.23], [-10.51, -0.77, 17.71], [-4.55, 1.54, 17.97], [-10.78, -3.24, 18.15], [-6.59, 0.24, 18.37], [-8.19, -1.75, 18.16], [-5.26, 3.99, 18.36], [-2.01, 1.26, 18.31], [-7.58, 3.23, 6.71], [-11.41, 0.55, 6.91], [-2.11, -0.98, 7.21], [-7.56, -6.4, 7.05], [-3.58, -3.06, 6.88], [-5.83, -4.2, 7.48], [-6.97, -1.91, 7.23], [-9.38, 1.73, 7.9], [-4.81, -1.41, 8.48], [-7.09, 2.3, 9.08], [-8.34, 4.46, 9.17], [-6.62, 6.93, 9.23], [-4.26, -3.78, 9.34], [-12.03, 1.17, 9.48], [-2.83, -0.35, 9.68], [-6.6, -3.0, 10.09], [-9.17, 1.8, 10.72], [-5.73, -0.84, 11.09], [-3.74, -2.35, 11.37], [-7.45, 6.2, 11.48], [-5.11, -4.54, 11.51], [-7.45, -5.65, 11.6], [-7.89, 3.67, 11.85], [-10.97, 0.21, 12.25], [-6.48, -2.9, 12.92], [-8.73, 0.81, 13.32], [-10.0, 2.99, 13.58], [-1.94, -1.73, 13.73], [-12.32, 1.85, 13.69], [-6.46, -0.33, 13.75], [-4.49, -1.85, 14.09], [-7.43, 2.68, 14.43], [-10.81, 0.33, 15.13], [-7.43, -2.37, 15.55], [-5.4, -3.89, 15.72], [-2.8, -2.38, 16.04], [-13.15, 1.12, 15.92], [-8.21, 0.02, 15.94], [-9.5, 2.25, 16.12], [-5.39, -1.26, 16.56], [-7.24, 2.74, 17.25], [-3.45, -0.87, 18.28], [-11.73, 1.38, 18.06], [-9.98, 3.66, 18.27], [-7.66, -6.85, 18.39], [-7.42, 5.36, 18.21], [-6.15, -3.29, 18.18], [-8.98, 1.06, 18.38], [-9.05, -1.66, 31.74], [-7.7, -0.45, 29.65], [-9.43, 0.15, 28.44], [-9.04, -1.64, 27.21], [-7.67, -0.43, 25.09], [-9.05, -1.64, 22.96], [-9.45, 0.16, 21.78], [-7.72, -0.43, 20.63], [-5.02, 1.93, 31.74], [-3.67, 3.13, 29.65], [-5.4, 3.73, 28.44], [-5.01, 1.94, 27.21], [-3.64, 3.16, 25.09], [-5.0, 1.97, 22.93], [-5.42, 3.72, 21.7], [-3.69, 3.08, 20.49], [-5.97, -1.06, 31.74], [-4.62, 0.14, 29.65], [-6.36, 0.74, 28.44], [-5.96, -1.04, 27.21], [-4.6, 0.17, 25.09], [-5.97, -1.0, 22.98], [-6.34, 0.8, 21.74], [-4.61, 0.19, 20.53], [-6.93, -4.05, 31.74], [-5.58, -2.84, 29.65], [-7.31, -2.24, 28.44], [-6.92, -4.03, 27.21], [-5.55, -2.82, 25.09], [-6.95, -4.0, 22.98], [-7.33, -2.25, 21.77], [-5.57, -2.79, 20.6], [-10.0, -4.64, 31.74], [-8.65, -3.44, 29.65], [-10.38, -2.84, 28.44], [-9.99, -4.63, 27.21], [-8.62, -3.41, 25.09], [-9.99, -4.6, 22.95], [-10.36, -2.84, 21.69], [-8.69, -3.44, 20.43], [-2.9, -0.46, 31.74], [-1.55, 0.74, 29.65], [-3.28, 1.34, 28.44], [-2.89, -0.45, 27.21], [-1.52, 0.77, 25.09], [-2.87, -0.46, 23.0], [-3.25, 1.31, 21.77], [-1.44, 0.63, 20.69], [-10.23, 3.72, 31.74], [-8.88, 4.92, 29.65], [-4.23, -1.64, 28.44], [-10.22, 3.74, 27.21], [-8.85, 4.95, 25.09], [-10.21, 3.75, 23.0], [-4.25, -1.62, 21.81], [-8.93, 4.94, 20.58], [-11.18, 0.73, 31.74], [-9.83, 1.94, 29.65], [-11.56, 2.54, 28.44], [-11.17, 0.75, 27.21], [-9.8, 1.96, 25.09], [-11.17, 0.75, 22.97], [-5.24, -4.57, 21.8], [-9.89, 2.0, 20.63], [-14.25, 0.14, 31.74], [-12.91, 1.34, 29.65], [-8.26, -5.23, 28.44], [-14.24, 0.15, 27.21], [-12.88, 1.37, 25.09], [-14.19, 0.14, 23.01], [-8.25, -5.21, 21.78], [-12.9, 1.34, 20.57], [-7.15, 4.32, 31.74], [-5.8, 5.52, 29.65], [-7.53, 6.12, 28.44], [-7.14, 4.33, 27.21], [-5.77, 5.55, 25.09], [-7.1, 4.29, 22.95], [-7.48, 6.05, 21.85], [-5.83, 5.54, 20.55], [-8.1, 1.33, 31.74], [-6.75, 2.53, 29.65], [-8.48, 3.13, 28.44], [-8.09, 1.35, 27.21], [-6.72, 2.56, 25.09], [-8.07, 1.38, 22.95], [-8.45, 3.15, 21.73], [-6.75, 2.5, 20.3], [-12.13, -2.25, 31.74], [-10.78, -1.05, 29.65], [-12.51, -0.45, 28.44], [-12.12, -2.24, 27.21], [-10.75, -1.02, 25.09], [-12.08, -2.24, 22.9], [-12.46, -0.44, 21.7], [-10.68, -1.02, 20.4]], "largest_force_eV_per_A": 0.058}, "run_times": ["structure search with the learned potential PET-MAD and D3 (192 atoms): 706 s on 16 vCPUs (AMD EPYC).", "r²SCAN+rVV10 relaxation of a slab in our DFT code, 7 runs (96 to 192 atoms): 160 to 795 s each on 16 vCPUs (AMD EPYC, Intel Xeon).", "r²SCAN+rVV10 single point of a slab in our DFT code, 3 runs (192 atoms): 336 to 439 s each on 60 vCPUs (Intel Xeon).", "r²SCAN+rVV10 single point of a slab in our DFT code, 4 runs (96 atoms): 51 to 110 s each on 16 vCPUs (AMD EPYC)."]}